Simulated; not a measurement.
{"formula": "PdSeO3", "space_group": "C2/m", "property": "point defect", "of": {"defect": "N on O's site", "site": ["O", "4i", 0.1136, 0, 0.8655]}, "method": {"name": "HSE06 supercell at one k-point, with the atoms held where r²SCAN+rVV10 left them after a search in PBEsol, and corrected for its size", "program": "VASP 6.6.1, with our DFT code for the band gap and the permittivities, our DFT code for the search for higher spins, and pydefect 0.10.1 for the correction", "known_error": "Only two deep acceptors' levels were checked, which were 0.06 and 0.13 eV deeper than measured."}, "notes": ["Only the nearest neighbours are listed, so longer bonds may be left out."], "caution": "Some of these results are doubtful; see the notes after them.", "structure": {"cell": {"a": 6.582, "b": 7.082, "c": 7.017, "beta": 117.35}, "sites": [["Pd", "4e", 0.25, 0.25, 0], ["Se", "4i", 0.1691, 0, 0.3556], ["O", "4i", 0.1136, 0, 0.8655], ["O", "8j", 0.2244, 0.3083, 0.7096]], "relaxed_in": "r²SCAN+rVV10", "starting_structure": "a calculated one from the Materials Project"}, "values": {"host_band_gap_eV": 2.19, "stable_charges": null, "transition_levels": [{"charges": "0/-1", "above_valence_band_eV": 1.82, "below_conduction_band_eV": 0.37}]}, "ground_state": {"method": "r²SCAN+rVV10", "program": "our DFT code", "energy_above_hull_meV_per_atom": 7, "magnetic_order": "none"}, "notes_on_the_results": {"notes": ["Charges from +1 to −1 were calculated, in a supercell of 50 atoms whose images lie 9.7 Å apart. There, at one mean-value k-point, away from Γ, VASP relaxed ten defect structures with PBEsol, and then, with r²SCAN+rVV10, the best at each charge that the defect held. A relaxation stops, often at its first step in the second functional, once it is predicted to gain under 4 meV more in the first or 8 meV in the second, and that gain is counted. One that runs out of steps may have up to 50 meV left. The size correction (after Kumagai and Oba) uses a static permittivity of 5.1 to 7.6 by axis. Of two sites it is on the one that is lowest at a charge of −1, by 0.56 eV in PBEsol. Its other charges were started only there, and on another site its levels may differ.", "VASP then ran HSE06 on three of the defect's structures and on the perfect cell, with the atoms held. Those are the states that were stable in r²SCAN or might become so, and the hybrid hasn't tested any other charge. The valence-band top is the perfect cell's highest level, moved by r²SCAN's step from its k-point to the true top, and the gap of 2.2 eV is HSE06's by our DFT code.", "The level (0/−1) lies 1.82 eV above the valence-band top and 0.37 eV below the conduction-band bottom. It isn't known whether the defect can turn positive.", "At a charge of −1, it has 1 Se at 1.76 Å and 2 Pd at 1.96 Å, where O had 1 Se at 1.79 Å and 2 Pd at 2.01 Å. At a charge of 0, with one unpaired electron and 62% of the atoms' spin on one N, it has 1 Se at 1.85 Å and 2 Pd at 1.91 Å, where O had 1 Se at 1.79 Å and 2 Pd at 2.01 Å.", "Where a closed shell's last filled and first empty orbitals lay close in energy and were at least partly localised, our DFT code relaxed it in r²SCAN+rVV10 both without spin and as a triplet. For the charge of +1, where they lay 0.16 eV apart, the triplet puts a hole into the valence band, and so isn't counted as a state of the defect; its total energy is 0.03 eV higher than the closed shell's. With the true, wider gap the defect might hold such a triplet, so the spin at +1 is unsure in r²SCAN+rVV10. For the charge of −1, where they lay 0.52 eV apart, the triplet puts an electron into the conduction band, and so isn't counted as a state of the defect; its total energy is 0.32 eV higher than the closed shell's. Our DFT code then ran HSE06 on both spins, each held at its own structure in r²SCAN+rVV10. In HSE06 the triplet at +1 puts a carrier into a band. At the closed shell's structure instead, the triplet lies 0.17 eV higher than the closed shell. In HSE06 the triplet at −1 puts a carrier into a band. At the closed shell's structure instead, the triplet lies 1.15 eV higher than the closed shell. No state with opposed spins and no net moment was sought.", "At a charge of +1, HSE06 leaves a force of 0.7 eV/Å, net of any in the perfect cell, on an atom of a localised state that misses being stable by 0.34 eV, so that state might gain up to some tenths of an eV by relaxing.", "Not every starting structure settled in the search for a distortion that traps a hole at a charge of −1, so a lower state at a charge of 0 may have been missed.", "With two or more holes, this defect may have a lower structure than the search found, since the atoms around it can then bond or move in more ways than were tried. So the values that this is likeliest to change aren't given, and the others are for the structures that were found.", "The remaining notes are on the crystal's structure and ground state.", "In our tests on compounds of Rh, Ir, Pd, Pt or Au with oxygen or a halogen, so narrow a gap in r²SCAN+rVV10 was typically 45 to 65% narrower than HSE06's, which may itself be too wide."]}, "run_times": {"this_property": ["Our DFT code, r²SCAN single point, 2 runs (10 atoms): 7 s (64 k-points) and 10 s (288 k-points) on 4 vCPUs (AMD EPYC).", "Our DFT code, r²SCAN single point with band energies (10 atoms, 144 k-points, bands at 258 k-points): 8 s on 16 vCPUs (AMD EPYC).", "Our DFT code, r²SCAN single point with band energies, 2 runs (10 atoms, 144 k-points): 7 s (bands at 22 k-points) and 11 s (bands at 4 k-points) on 4 vCPUs.", "Our DFT code, HSE06 single point with band energies (10 atoms, 128 k-points, bands at 2 k-points): 52 s on 16 vCPUs (AMD EPYC).", "Our DFT code, r²SCAN DFPT Γ-point phonons, permittivity and Born charges with their ground state (10 atoms, 288 k-points, further k-points of its own for the field's response): 3.7 min on 16 vCPUs (Intel Xeon).", "pydefect, finite-size charge corrections, 24 runs: 2 to 3 s each on 4 vCPUs, summing to 59 s.", "Our DFT code, r²SCAN+rVV10 relaxation of a supercell's atoms, to compare its spins, 4 runs (50 atoms, 1 k-point): from 61 s (3 steps) to 4.2 min (spin-polarised, 5 steps) on 4 vCPUs (Intel Xeon), summing to 11 min.", "Our DFT code, HSE06 single point of a supercell, to compare its spins, 6 runs (50 atoms, 1 k-point): from 68 s to 5.9 min (spin-polarised) on 4 vCPUs (Intel Xeon), summing to 22 min.", "Its runs, timed or not, include those on the perfect crystal, and the semilocal search for the defect's structures."]}}